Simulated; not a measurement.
{"material": "amorphous Hf₀.₇Mg₀.₃O₁.₂₄N₀.₃₁ on SiGe", "family": "amorphous insulators on silicon, germanium and other cubic channels", "design": {"channel": "SiGe", "host": "Hf", "guest": "Mg", "share": 0.3, "nitrogen": 0.2}, "what": "one cell of amorphous Hf₀.₇Mg₀.₃O₁.₂₄N₀.₃₁", "formula": "Hf30Mg13N14O52", "method": "Quenched from the melt with the learned potential PET-MAD, which also gave the vibrations, and relaxed with its cell in r²SCAN (our DFT code). The gap with vibrations is from one snapshot, so its difference from the gap at rest is noisy. A gap is at Γ. It passes over one filled level for every 20 anions, and up to as many empty ones that are spread over fewer than ten atoms. The optical permittivity is from r²SCAN in VASP.", "check_against_measurements": {"summary": "This method failed its check, against internal photoemission from one group on 12 channels and photoemission from seven groups on silicon. Between channels, a change in the insulator's conduction edge over the channel's valence edge was 0.68 eV off (root mean square), where 0.5 was allowed and predicting no change gives 0.70. A change of insulator was 0.69 eV off for electrons, against 0.64, and 0.87 for holes, against 0.92. Without silica, both were about twice as far off as predicting no change. Against internal photoemission, the conduction edges of insulators other than silica lay 0.5 eV too low on silicon, on average, and 0.5 eV too high on germanium. Barriers for holes were 0.7 eV too high on average, and Al₂O₃'s and HfO₂'s on silicon 0.9 to 2.3 eV too high. Nine of the alloy channels weren't compared, SiGe among them. The channel's gap, which the barrier for electrons subtracts, is unchecked, as are the density, the permittivity and the bonds.", "properties": {}}, "caveats": ["By our own rule, a cell is partly crystallised if its cations' strongest Bragg peak is over half a perfect crystal's. Glassy ones have 0.15 to 0.4 of it, and some lie between.", "The hybrid's gaps of these glasses can miss those of real films by about 2 eV either way. Silica's is 9.9 eV against a measured 8.9 (Afanas'ev and Stesmans, 2000)."], "quench_ps": 14.4, "partly_crystallised": false, "density_g_cm3": 8.062, "optical_permittivity_zz": 4.367, "gap_ev": {"r2scan": 3.762, "hse06": 4.608, "dielectric_dependent_pbe0": 5.171, "dielectric_dependent_pbe0_with_vibrations": 4.992}, "cations": {"Hf": {"anions_around": 6.033, "median_bond_angstrom": 2.11}, "Mg": {"anions_around": 5.154, "median_bond_angstrom": 2.077}}, "largest_force_left_ev_angstrom": 0.058, "structure_from_learned_potential": {"lattice_angstrom": [[11.134, 0.0, 0.0], [0.0, 11.134, 0.0], [0.0, 0.0, 11.134]], "sites_fractional": [["O", 0.1175, 0.9024, 0.1344], ["O", 0.7134, 0.1744, 0.1564], ["O", 0.0297, 0.849, 0.3943], ["Mg", 0.5208, 0.0673, 0.5442], ["N", 0.4685, 0.8773, 0.7653], ["O", 0.8536, 0.0706, 0.6401], ["Mg", 0.5735, 0.5211, 0.9945], ["Mg", 0.0831, 0.0002, 0.484], ["Hf", 0.2278, 0.4669, 0.3614], ["O", 0.1985, 0.2833, 0.3075], ["Hf", 0.3821, 0.3761, 0.8671], ["O", 0.2958, 0.4783, 0.7301], ["N", 0.2042, 0.6628, 0.3071], ["Hf", 0.2311, 0.0196, 0.0639], ["Mg", 0.781, 0.6896, 0.5838], ["O", 0.6044, 0.6255, 0.5609], ["Hf", 0.5315, 0.811, 0.1425], ["Mg", 0.3017, 0.6011, 0.598], ["N", 0.7102, 0.7995, 0.0888], ["O", 0.4783, 0.002, 0.3792], ["Hf", 0.3508, 0.1135, 0.3477], ["Hf", 0.009, 0.7748, 0.0212], ["Hf", 0.5212, 0.1854, 0.108], ["O", 0.6171, 0.1089, 0.7071], ["N", 0.6973, 0.5515, 0.8558], ["N", 0.0391, 0.5953, 0.7723], ["Hf", 0.023, 0.6702, 0.3576], ["O", 0.8834, 0.6719, 0.9403], ["O", 0.6325, 0.908, 0.5499], ["N", 0.9093, 0.3855, 0.9855], ["Hf", 0.8733, 0.5087, 0.8386], ["O", 0.1099, 0.15, 0.5735], ["O", 0.0349, 0.3606, 0.7549], ["O", 0.3974, 0.2897, 0.0248], ["Mg", 0.6416, 0.9385, 0.3765], ["O", 0.1397, 0.1783, 0.0547], ["Hf", 0.6725, 0.2329, 0.8591], ["N", 0.8523, 0.3334, 0.2919], ["O", 0.0256, 0.1386, 0.8319], ["Hf", 0.429, 0.0546, 0.8046], ["N", 0.4015, 0.2272, 0.4921], ["O", 0.3577, 0.0516, 0.6333], ["O", 0.6294, 0.3333, 0.0186], ["Mg", 0.7254, 0.2123, 0.5956], ["Hf", 0.9714, 0.9371, 0.2457], ["Hf", 0.5105, 0.3573, 0.4212], ["Hf", 0.514, 0.6331, 0.4026], ["O", 0.5487, 0.1141, 0.935], ["O", 0.261, 0.7217, 0.7685], ["O", 0.916, 0.9477, 0.0614], ["Hf", 0.0288, 0.4817, 0.6098], ["N", 0.8459, 0.5223, 0.6258], ["Hf", 0.1949, 0.5654, 0.8582], ["Hf", 0.371, 0.8006, 0.8956], ["O", 0.1624, 0.6721, 0.0105], ["O", 0.1094, 0.6399, 0.5468], ["O", 0.4945, 0.2658, 0.2685], ["O", 0.8349, 0.632, 0.3988], ["O", 0.796, 0.1311, 0.944], ["O", 0.3522, 0.107, 0.1635], ["O", 0.3516, 0.8202, 0.0888], ["O", 0.6527, 0.3649, 0.5401], ["Hf", 0.0537, 0.2857, 0.9314], ["Hf", 0.7948, 0.1522, 0.3176], ["O", 0.5314, 0.7313, 0.9695], ["O", 0.6776, 0.1294, 0.4457], ["O", 0.0312, 0.8613, 0.8579], ["O", 0.174, 0.3768, 0.5305], ["O", 0.6287, 0.499, 0.3549], ["Mg", 0.9298, 0.0094, 0.8919], ["O", 0.1924, 0.3997, 0.9432], ["Hf", 0.0232, 0.2809, 0.3804], ["Mg", 0.3175, 0.8791, 0.6478], ["O", 0.8911, 0.8264, 0.6339], ["O", 0.3849, 0.7512, 0.5237], ["Mg", 0.6464, 0.4802, 0.6887], ["O", 0.5632, 0.9915, 0.1345], ["O", 0.7969, 0.2902, 0.7449], ["O", 0.3845, 0.5468, 0.955], ["Mg", 0.5416, 0.7752, 0.6331], ["Hf", 0.7391, 0.9408, 0.6914], ["O", 0.3221, 0.2238, 0.7842], ["N", 0.9761, 0.103, 0.3388], ["Hf", 0.0497, 0.775, 0.6964], ["N", 0.2999, 0.9752, 0.9069], ["Hf", 0.9638, 0.207, 0.6729], ["O", 0.6932, 0.7637, 0.7256], ["O", 0.7613, 0.92, 0.8771], ["O", 0.0366, 0.4814, 0.3782], ["O", 0.2744, 0.4661, 0.1861], ["O", 0.1557, 0.877, 0.5932], ["Hf", 0.7961, 0.4502, 0.4516], ["Hf", 0.7085, 0.732, 0.9036], ["Hf", 0.2913, 0.6407, 0.1481], ["Hf", 0.7847, 0.3658, 0.1158], ["O", 0.6238, 0.7709, 0.3138], ["Hf", 0.7667, 0.6814, 0.2186], ["N", 0.3909, 0.4988, 0.445], ["Mg", 0.2386, 0.8173, 0.4198], ["O", 0.785, 0.9706, 0.26], ["O", 0.7207, 0.534, 0.1267], ["O", 0.4605, 0.6504, 0.2149], ["Mg", 0.2556, 0.3006, 0.1296], ["Hf", 0.7361, 0.9937, 0.0593], ["O", 0.2285, 0.9924, 0.3802], ["N", 0.9168, 0.3154, 0.5267], ["Hf", 0.2683, 0.231, 0.6128], ["N", 0.9436, 0.7319, 0.1984], ["O", 0.5426, 0.3605, 0.7904]]}, "structure_after_r2scan": {"lattice_angstrom": [[11.28, 0.382, 0.097], [0.382, 10.911, 0.017], [0.097, 0.017, 11.224]], "sites_fractional": [["O", 0.1092, 0.9046, 0.1264], ["O", 0.7078, 0.1724, 0.1592], ["O", 0.0372, 0.8493, 0.3903], ["Mg", 0.5179, 0.0668, 0.5429], ["N", 0.4689, 0.8627, 0.7714], ["O", 0.8542, 0.0738, 0.6326], ["Mg", 0.5746, 0.5245, 0.9896], ["Mg", 0.0835, 0.0073, 0.4755], ["Hf", 0.2353, 0.4566, 0.3616], ["O", 0.1965, 0.2748, 0.3095], ["Hf", 0.3832, 0.3818, 0.8672], ["O", 0.3051, 0.4908, 0.737], ["N", 0.205, 0.6548, 0.3116], ["Hf", 0.239, 0.0074, 0.0737], ["Mg", 0.7849, 0.6948, 0.5766], ["O", 0.6182, 0.629, 0.5476], ["Hf", 0.5299, 0.8115, 0.1463], ["Mg", 0.3035, 0.5834, 0.5881], ["N", 0.7085, 0.8026, 0.0865], ["O", 0.4801, 0.9979, 0.3803], ["Hf", 0.3471, 0.1131, 0.3467], ["Hf", 0.0004, 0.7768, 0.0185], ["Hf", 0.5166, 0.189, 0.1113], ["O", 0.6178, 0.1086, 0.7089], ["N", 0.7034, 0.5516, 0.8581], ["N", 0.0407, 0.5972, 0.7675], ["Hf", 0.0239, 0.6685, 0.3559], ["O", 0.8808, 0.6722, 0.9402], ["O", 0.6394, 0.9122, 0.549], ["N", 0.9155, 0.3836, 0.9844], ["Hf", 0.8805, 0.5089, 0.8391], ["O", 0.1156, 0.1515, 0.5758], ["O", 0.0256, 0.3619, 0.7518], ["O", 0.3955, 0.2924, 0.0227], ["Mg", 0.6416, 0.9283, 0.3734], ["O", 0.1419, 0.1766, 0.0541], ["Hf", 0.669, 0.2326, 0.8589], ["N", 0.8474, 0.3331, 0.2847], ["O", 0.0249, 0.1376, 0.8277], ["Hf", 0.4336, 0.0477, 0.8101], ["N", 0.3982, 0.2237, 0.4927], ["O", 0.3631, 0.044, 0.6409], ["O", 0.6251, 0.3372, 0.0197], ["Mg", 0.7205, 0.2094, 0.5998], ["Hf", 0.9684, 0.9351, 0.2447], ["Hf", 0.5185, 0.3423, 0.4268], ["Hf", 0.5113, 0.6269, 0.4008], ["O", 0.5595, 0.1057, 0.9389], ["O", 0.2502, 0.7361, 0.7771], ["O", 0.9056, 0.9497, 0.0631], ["Hf", 0.029, 0.4845, 0.6057], ["N", 0.8459, 0.5244, 0.6267], ["Hf", 0.1911, 0.5762, 0.8594], ["Hf", 0.3722, 0.7908, 0.9001], ["O", 0.158, 0.6741, 0.0171], ["O", 0.1017, 0.6455, 0.5455], ["O", 0.4859, 0.2642, 0.2707], ["O", 0.8353, 0.6307, 0.3941], ["O", 0.7973, 0.1427, 0.9514], ["O", 0.3496, 0.1122, 0.1635], ["O", 0.3475, 0.827, 0.0939], ["O", 0.6517, 0.3706, 0.5514], ["Hf", 0.0622, 0.2832, 0.926], ["Hf", 0.7867, 0.1523, 0.3181], ["O", 0.5346, 0.7231, 0.9794], ["O", 0.663, 0.1546, 0.4445], ["O", 0.0202, 0.8619, 0.8549], ["O", 0.1925, 0.3909, 0.5463], ["O", 0.6252, 0.4845, 0.3536], ["Mg", 0.9274, 0.0181, 0.8967], ["O", 0.1914, 0.4029, 0.9337], ["Hf", 0.0118, 0.2825, 0.362], ["Mg", 0.3131, 0.873, 0.6547], ["O", 0.893, 0.8267, 0.6256], ["O", 0.3843, 0.7424, 0.5266], ["Mg", 0.6594, 0.4798, 0.6959], ["O", 0.5591, 0.9935, 0.1405], ["O", 0.7908, 0.2894, 0.7427], ["O", 0.378, 0.562, 0.9576], ["Mg", 0.5487, 0.7763, 0.6287], ["Hf", 0.746, 0.9411, 0.6893], ["O", 0.3354, 0.2279, 0.783], ["N", 0.9693, 0.1016, 0.3374], ["Hf", 0.0514, 0.7798, 0.6914], ["N", 0.3057, 0.9774, 0.9117], ["Hf", 0.9616, 0.2079, 0.6696], ["O", 0.6996, 0.765, 0.7234], ["O", 0.758, 0.9273, 0.8743], ["O", 0.0485, 0.4786, 0.3782], ["O", 0.28, 0.4592, 0.1853], ["O", 0.1559, 0.8816, 0.5901], ["Hf", 0.7865, 0.4548, 0.4598], ["Hf", 0.7058, 0.7344, 0.902], ["Hf", 0.29, 0.6373, 0.1509], ["Hf", 0.7846, 0.3581, 0.107], ["O", 0.6225, 0.7634, 0.3074], ["Hf", 0.7724, 0.6792, 0.2145], ["N", 0.3957, 0.4922, 0.4436], ["Mg", 0.2314, 0.8112, 0.4251], ["O", 0.7834, 0.9673, 0.2725], ["O", 0.7246, 0.5334, 0.1255], ["O", 0.4533, 0.6551, 0.2217], ["Mg", 0.2526, 0.2935, 0.1277], ["Hf", 0.7265, 0.9955, 0.0547], ["O", 0.2321, 0.9895, 0.3739], ["N", 0.9246, 0.3201, 0.5185], ["Hf", 0.269, 0.2268, 0.6167], ["N", 0.9446, 0.7317, 0.1981], ["O", 0.5458, 0.3729, 0.7976]]}, "run_times": ["r²SCAN and HSE06 on the channel's crystal in our DFT code (8 atoms): 40 s on 16 vCPUs (AMD EPYC).", "melt, quench and vibrations of the glass with PET-MAD, 6 runs (109 atoms): 2,647 to 2,708 s each on 4 vCPUs (AMD EPYC).", "r²SCAN relaxation of the glass in our DFT code, 6 runs (109 atoms): 307 to 962 s each on 16 vCPUs (AMD EPYC, Intel Xeon).", "levels of the glass in our DFT code, once with HSE06 and twice with dielectric-dependent PBE0, 6 runs (109 atoms): 606 to 1,648 s each on 16 vCPUs (AMD EPYC, Intel Xeon).", "melt and quench of the insulator on the channel with PET-MAD, 10 runs (230 atoms): 493 to 1,483 s each on 16 vCPUs (AMD EPYC, Intel Xeon).", "r²SCAN relaxation of the stack in our DFT code, 10 runs (230 atoms): 361 to 1,112 s each on 16 vCPUs (AMD EPYC, Intel Xeon)."]}